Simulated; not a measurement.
{"formula": "C12H14Cu3N16O6", "space_group": "P-1", "property": "band gap and magnetic moments under pressure", "method": {"name": "r²SCAN+rVV10, from cells of slightly less and more volume with the shape and atoms relaxed, at 0 K", "program": "dft", "known_error": "In our tests of r²SCAN on nine mostly stiff crystals without moments, the gap's dE/d ln V was on average 1.0 eV from the measured one and its dE/dP 7 meV per GPa, though a soft crystal's error per GPa can be many times that, and those tests say nothing of a magnet's slopes."}, "notes": ["Its molecules, chains or layers are only weakly bound to one another, so the modulus, and any slope per GPa, is rough.", "The remaining notes are on the crystal's structure and ground state.", "r²SCAN makes azides too stable beside N₂. So an azide can seem stable though the real one would release energy by giving off N₂.", "Without a U, the gap in r²SCAN+rVV10 of a compound with moments on an open d shell can be several times too narrow.", "r²SCAN+rVV10 can choose the wrong magnetic order, or give one to a crystal that really has none."], "caution": "Some of these results are doubtful; see the notes after them.", "structure": {"cell": {"a": 6.019, "b": 9.896, "c": 10.585, "alpha": 111.99, "beta": 101.89, "gamma": 105.39}, "sites": [["Cu", "1a", 0, 0, 0], ["Cu", "2i", 0.2574, 0.5146, 0.502], ["C", "2i", 0.0459, 0.9436, 0.736], ["C", "2i", 0.1171, 0.9652, 0.2473], ["C", "2i", 0.2051, 0.9162, 0.3467], ["C", "2i", 0.3193, 0.8499, 0.1042], ["C", "2i", 0.4027, 0.7968, 0.2033], ["C", "2i", 0.4516, 0.3042, 0.8241], ["O", "2i", 0.0906, 0.8968, 0.6217], ["O", "2i", 0.1307, 0.9226, 0.8454], ["O", "2i", 0.4104, 0.7627, 0.5616], ["N", "2i", 0.0654, 0.5442, 0.6385], ["N", "2i", 0.0846, 0.521, 0.7438], ["N", "2i", 0.103, 0.5035, 0.846], ["N", "2i", 0.1751, 0.9309, 0.1268], ["N", "2i", 0.3155, 0.2726, 0.1218], ["N", "2i", 0.345, 0.8317, 0.324], ["N", "2i", 0.3725, 0.3661, 0.2396], ["N", "2i", 0.4419, 0.4693, 0.3616], ["H", "2i", 0.1599, 0.9446, 0.4451], ["H", "2i", 0.2974, 0.811, 0.597], ["H", "2i", 0.3233, 0.2807, 0.7221], ["H", "2i", 0.367, 0.8265, 0.007], ["H", "2i", 0.3549, 0.2891, 0.8972], ["H", "2i", 0.4113, 0.7782, 0.4751], ["H", "2i", 0.4236, 0.5723, 0.1231]], "relaxed_in": "r²SCAN+rVV10", "starting_structure": "a measured one from the Crystallography Open Database"}, "values": {"gap_slope_with_pressure_meV_per_GPa": -17.2, "gap_slope_with_log_volume_eV": 0.26, "least_direct_gap_slope_with_log_volume_eV": 0.72, "log_moment_slope_with_log_volume": 0.04, "hydrostatic_bulk_modulus_GPa": 15.4}, "ground_state": {"method": "r²SCAN+rVV10", "program": "dft", "energy_above_hull_meV_per_atom": 316, "band_gap_eV": 0.89, "magnetic_order": "ferromagnetic", "kind_of_order_is_decided_in_this_method": false}, "notes_on_the_results": {"notes": ["With 2% less and more volume (steps of 0.02 in ln V), and the shape and atoms relaxed, in the same magnetic order, the pressure changes by +0.33 and −0.29 GPa, which is a bulk modulus of 15.4 GPa. Each 1% of volume changes a by 0.11%, b by 0.46% and c by 0.23%, and the angles too.", "The r²SCAN+rVV10 gap changes by −5 meV when squeezed and by +5 meV when stretched, so dE/d ln V is 0.26 eV and dE/dP is −17.2 meV per GPa.", "The least direct gap changes by −13 meV when squeezed and by +16 meV when stretched, so its dE/d ln V is 0.72 eV and its dE/dP is −46.6 meV per GPa.", "The integral of the spin density's size, which is 0.07 μB per atom, changes by −0.07% when squeezed and by +0.07% when stretched, so d ln m/d ln V is 0.04. The net moment doesn't change.", "A slope of under 1 eV in the volume is within the method's error, so even its sign is unsure.", "The remaining notes are on the crystal's structure and ground state.", "Its volume ends 6% smaller than in the measured structure from which it began. The calculation leaves out thermal and zero-point expansion.", "The magnetic order is undecided, since the lowest states are too close to rank with confidence."]}, "run_times": {"this_property": ["r²SCAN+rVV10 relaxation in a fixed cell, 11 runs (51 atoms, 96 k-points, spin-polarised): from 65 s (1 step) to 4.8 min (8 steps) on 16 vCPUs (AMD EPYC), summing to 39 min.", "r²SCAN+rVV10 single point with band energies, 3 runs (51 atoms, 96 k-points, spin-polarised): from 77 s to 1.7 min (both of those: bands at 82 k-points) on 16 vCPUs (AMD EPYC), summing to 4.3 min.", "Together these used 11 vCPU-hours."]}}